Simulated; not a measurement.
{"series": "TaBr5* → TaBr4* + Br*, on the clean faces of conductors", "what_changes": "the face", "about": "These values are gathered from the members' own records, and the series may have further members that aren't given here. A pair of members is compared in the methods that have both. The methods disagree on it if two put it in opposite orders, each by more than any stated margin, and it's otherwise too close to tell if one is within that margin. Signs are counted likewise. A percentage is null where the mean size is within the margin. Agreement between methods doesn't show that they're right.", "quantities": [{"quantity": "the reaction's energy, in eV", "methods_and_checks": ["Plane-wave PAW DFT. rev-vdW-DF2 made the structures and vibrations, from starts that learned potentials proposed, and r²SCAN+rVV10, optB88-vdW and RPBE are single points on those structures. optB88-vdW is close kin to rev-vdW-DF2, so their agreement shows little, and RPBE has no dispersion, so it binds large fragments too weakly. A star marks what is adsorbed. Each fragment is alone in its cell on a clean face, where a film that grows is crowded and rough. Energies are electronic, with no zero-point energy unless they say so. Against 9 binding energies of H, O and small molecules on Ru, Rh and Ir, derived from measurements, the mean absolute error was 0.33 eV (29% of the mean size) in rev-vdW-DF2, 0.49 (43%) in r²SCAN+rVV10, 0.33 (29%) in optB88-vdW and 0.29 (25%) in RPBE. In rev-vdW-DF2, all of them were too strong. RPBE's error is mostly that of NH₃ and two alkanes, which it binds too weakly or not at all. In rev-vdW-DF2, 7 differences between them of over 0.2 eV (0.61 on average) were 25% off, and 100% had the right sign. So rev-vdW-DF2 missed our pass mark (0.2 eV and 25%, with differences under 50% off and 85% right in sign). Trends between faces are barely tested. No measured case had a halogen, a precursor or a large ligand, or was on Mo or a compound. In all 26 whole reactions that were checked against tabulated enthalpies (of metal halides, carbonyls and RuO₄), all four methods put the way from the gaseous precursor to the film too far uphill, by a mean 1.6 to 1.9 eV a molecule (47% to 57% of the mean size). Their spread doesn't show this error, and how it's shared among the steps is unknown."], "members": [{"member": "Al₃Ta(110)", "rev-vdW-DF2": -1.2, "r²SCAN+rVV10": -1.02, "optB88-vdW": -1.17, "RPBE": -1.19}, {"member": "TaSi₂(10-12)", "rev-vdW-DF2": -0.83, "r²SCAN+rVV10": -0.95, "optB88-vdW": -0.78, "RPBE": -0.85}], "agreement": {"margin": 0.05, "all methods but RPBE": {"on_each_member's_sign": {"agree": 2, "disagree": 0}, "on_each_pair's_order": {"agree": 1, "disagree": 0}}, "all methods": {"on_each_member's_sign": {"agree": 2, "disagree": 0}, "on_each_pair's_order": {"agree": 1, "disagree": 0}}, "r²SCAN+rVV10 against rev-vdW-DF2": {"on_each_member's_sign": {"agree": 2, "disagree": 0}, "on_each_pair's_order": {"agree": 1, "disagree": 0}, "mean_difference": 0.03, "mean_absolute_difference_as_percent_of_the_mean_size": 14.8, "mean_absolute_difference_in_changes_between_members_as_percent_of_their_mean_size": 81.1}, "optB88-vdW against rev-vdW-DF2": {"on_each_member's_sign": {"agree": 2, "disagree": 0}, "on_each_pair's_order": {"agree": 1, "disagree": 0}, "mean_difference": 0.04, "mean_absolute_difference_as_percent_of_the_mean_size": 3.9, "mean_absolute_difference_in_changes_between_members_as_percent_of_their_mean_size": 5.4}, "RPBE against rev-vdW-DF2": {"on_each_member's_sign": {"agree": 2, "disagree": 0}, "on_each_pair's_order": {"agree": 1, "disagree": 0}, "mean_difference": -0.005, "mean_absolute_difference_as_percent_of_the_mean_size": 1.5, "mean_absolute_difference_in_changes_between_members_as_percent_of_their_mean_size": 8.1}}}, {"quantity": "the barrier, as the rise from the reactants to the highest of them, the top and the products, in eV", "methods_and_checks": ["Plane-wave PAW DFT. rev-vdW-DF2 made the structures and vibrations, from starts that learned potentials proposed, and r²SCAN+rVV10, optB88-vdW and RPBE are single points on those structures. optB88-vdW is close kin to rev-vdW-DF2, so their agreement shows little, and RPBE has no dispersion, so it binds large fragments too weakly. A star marks what is adsorbed. Each fragment is alone in its cell on a clean face, where a film that grows is crowded and rough. Energies are electronic, with no zero-point energy unless they say so. Against 15 barriers of small molecules on Ru, Rh, Ir and NiAl, derived from measurements (three are those of functionals that match molecular beams, one of them RPBE), the mean absolute error was 0.41 eV (46% of the mean size) in rev-vdW-DF2, 0.50 (55%) in r²SCAN+rVV10, 0.35 (39%) in optB88-vdW and 0.16 (18%) in RPBE. On average rev-vdW-DF2 put the 7 from the gas 0.56 eV (77%) too low, the 5 splittings on the surface 0.29 eV (31%) too low and the 3 recombinations 0.28 eV (22%) too high. In rev-vdW-DF2, 29 differences between them of over 0.2 eV (0.87 on average) were 58% off, and 86% had the right sign. So rev-vdW-DF2 missed our pass mark (0.2 eV and 25%, with differences under 50% off and 85% right in sign). RPBE met it. Trends between faces are barely tested. No measured case had a halogen, a precursor or a large ligand, or was on Mo or a silicide. In all 26 whole reactions that were checked against tabulated enthalpies (of metal halides, carbonyls and RuO₄), all four methods put the way from the gaseous precursor to the film too far uphill, by a mean 1.6 to 1.9 eV a molecule (47% to 57% of the mean size). Their spread doesn't show this error, and how it's shared among the steps is unknown."], "members": [{"member": "Al₃Ta(110)", "note": "The top had the program's warning on its electronic state: unconfirmed state.", "rev-vdW-DF2": 0.13, "r²SCAN+rVV10": 0.24, "optB88-vdW": 0.16, "RPBE": 0.19}, {"member": "TaSi₂(10-12)", "rev-vdW-DF2": 0.18, "r²SCAN+rVV10": 0.21, "optB88-vdW": 0.13, "RPBE": 0.32}], "agreement": {"margin": 0.05, "all methods but RPBE": {"on_each_member's_sign": {"agree": 2, "disagree": 0}, "on_each_pair's_order": {"agree": 0, "disagree": 0, "too_close_to_tell": 1}}, "all methods": {"on_each_member's_sign": {"agree": 2, "disagree": 0}, "on_each_pair's_order": {"agree": 0, "disagree": 0, "too_close_to_tell": 1}}, "r²SCAN+rVV10 against rev-vdW-DF2": {"on_each_member's_sign": {"agree": 2, "disagree": 0}, "on_each_pair's_order": {"agree": 0, "disagree": 0, "too_close_to_tell": 1}, "mean_difference": 0.07, "mean_absolute_difference_as_percent_of_the_mean_size": 45.2, "mean_absolute_difference_in_changes_between_members_as_percent_of_their_mean_size": null}, "optB88-vdW against rev-vdW-DF2": {"on_each_member's_sign": {"agree": 2, "disagree": 0}, "on_each_pair's_order": {"agree": 0, "disagree": 0, "too_close_to_tell": 1}, "mean_difference": -0.01, "mean_absolute_difference_as_percent_of_the_mean_size": 25.8, "mean_absolute_difference_in_changes_between_members_as_percent_of_their_mean_size": null}, "RPBE against rev-vdW-DF2": {"on_each_member's_sign": {"agree": 2, "disagree": 0}, "on_each_pair's_order": {"agree": 0, "disagree": 0, "too_close_to_tell": 1}, "mean_difference": 0.1, "mean_absolute_difference_as_percent_of_the_mean_size": 64.5, "mean_absolute_difference_in_changes_between_members_as_percent_of_their_mean_size": null}}}]}